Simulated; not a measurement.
{"formula": "NaNbO2F2", "space_group": "P2_1/c", "property": "relaxed structure and formation energy", "method": {"name": "r²SCAN", "program": "dft", "known_error": "On oxides and halides in our tests, it missed measured formation enthalpies by 0.07 eV per atom and volumes by 1% on average. Its competing phases and elements may have used any of our builds. Put on one zero, their energies agreed within 0.13 meV per atom in nine of ten, but about one magnetic run in fifty ended in another state."}, "notes": ["A learned potential took the relaxation's first steps, and DFT finished it. No distortion of lower symmetry was looked for, except any that an order of spins or orbitals brings, so the crystal may be unstable against one.", "The hull is built from a list of measured and predicted phases of these elements, in the same method. Most of those were relaxed by a learned potential and then loosely by DFT, which in a few left the potential's cell as it was.", "In our tests the cohesive energies of 22 transition metals missed by 0.4 eV per atom on average, and a compound carries its elements' errors in proportion.", "A label such as O1 counts that element's sites, in the structure's order.", "The formation energy is relative to bcc Na, bcc Nb, O₂ molecules and F₂ molecules.", "Our list of phases has no other structure of this formula, so none was compared.", "In a wide-gap oxide of Ti, V, Nb, Ta, Mo or W, the gap in r²SCAN is typically 0 to 15% below the measured edge of absorption, by our tests."], "structure": {"cell": {"a": 7.939, "b": 5.383, "c": 7.599, "beta": 101.64}, "sites": [["Na", "4e", 0.1444, 0.2239, 0.3748], ["Nb", "4e", 0.3447, 0.7309, 0.1789], ["O", "4e", 0.3224, 0.648, 0.9435], ["O", "4e", 0.4549, 0.0671, 0.7906], ["F", "4e", 0.1198, 0.5576, 0.1886], ["F", "4e", 0.1903, 0.0267, 0.1176]], "relaxed_in": "r²SCAN", "before_relaxation": {"source": "a calculated one from the Materials Project", "space_group": "P2_1/c", "cell": {"a": 8.203, "b": 5.497, "c": 7.753, "beta": 102.3}, "sites": [["Na", "4e", 0.1331, 0.2225, 0.3807], ["Nb", "4e", 0.345, 0.7339, 0.18], ["O", "4e", 0.3225, 0.6538, 0.9457], ["O", "4e", 0.4639, 0.0555, 0.7897], ["F", "4e", 0.1262, 0.5477, 0.1879], ["F", "4e", 0.1834, 0.021, 0.1223]]}}, "values": {"formation_energy_eV_per_atom": -3.093, "energy_above_hull_meV_per_atom": 0, "cohesive_energy_eV_per_atom": 5.58, "band_gap_eV": 3.9, "gap_is_direct": false, "least_direct_gap_eV": 4.0, "density_g_per_cm3": 3.88, "volume_Å3_per_atom": 13.25, "magnetic_order": "none", "dimensions_of_bonding": 3, "is_polar": false, "nearest_neighbours_Å": {"Nb–O": 1.82, "Nb–F": 2.01, "Na–F": 2.24}, "neighbours": {"Na": "5 F (4 at 2.24 to 2.32 and 1 at 2.87 Å) and 2 O at 2.45 and 2.90 Å [1 more F at 3.13 Å]", "Nb": "4 O at 1.82 to 2.15 Å and 2 F at 2.01 and 2.03 Å [NbO₄F₂ octahedron, uneven bonds, angles 79 to 100°]", "O1": "2 Nb at 1.82 and 2.15 Å (147° apart) and 1 Na at 2.45 Å", "O2": "2 Nb at 1.90 and 1.94 Å (145° apart) and 1 Na at 2.90 Å", "F1": "1 Nb at 2.03 Å and 3 Na (1 at 2.24, 1 at 2.27 and 1 at 2.87 Å)", "F2": "1 Nb at 2.01 Å and 2 Na at 2.25 and 2.32 Å"}, "shortest_distances_of_other_pairs_Å": {"Na–Nb": 3.52, "Nb–Nb": 3.66, "Na–Na": 3.79}, "lowest_mixture_of_other_formulas": [{"formula": "Na3NbOF6", "space_group": "P2_12_12_1", "share_of_atoms": 0.524, "formation_energy_eV_per_atom": -3.175, "structure_is_from": "the Materials Project"}, {"formula": "NaNb3O8", "space_group": "P2_1/c", "share_of_atoms": 0.286, "formation_energy_eV_per_atom": -2.847, "structure_is_by_analogy": true}, {"formula": "NbO2F", "space_group": "P3_121", "share_of_atoms": 0.191, "formation_energy_eV_per_atom": -3.098, "structure_is_from": "our own calculations"}], "energy_above_that_mixture_meV_per_atom": -26}, "notes_on_the_results": {"notes": ["Through its 2 O and 5 F, Na shares edges with 3 Na and 3 Nb, and corners with 2 Na and 3 Nb. Through its 4 O and 2 F, Nb shares edges with 3 Na, and corners with 3 Na and 4 Nb (Nb–O–Nb 145 to 147°).", "No moments survive from a start with parallel spins.", "The band gap is indirect, from the zone-boundary point k = (0.5, 0.5, 0) to the zone-boundary point k = (0.5, 0, 0). The least direct gap lies at Γ. Here k is in the reciprocal axes of the conventional cell."]}, "run_times": {"relaxation_and_ground_state": ["r²SCAN single point (24 atoms, 32 k-points, spin-polarised): 27 s on 4 vCPUs (AMD EPYC).", "r²SCAN single point (24 atoms, 120 k-points): 10 s on 16 vCPUs (AMD EPYC).", "r²SCAN relaxation (24 atoms, 32 k-points, 6 steps): 12 s on 16 vCPUs (AMD EPYC).", "r²SCAN single point with band energies, 2 runs (24 atoms, 32 k-points): 11 s (bands at 56 k-points) and 14 s (bands at 93 k-points) on 16 vCPUs (AMD EPYC).", "Together these used 14 vCPU-minutes."]}}